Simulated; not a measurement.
{"formula": "Cs3Sb2Br6Cl3", "space_group": "P-3m1", "property": "orbital make-up of the electronic states", "method": {"name": "r²SCAN+rVV10, with Löwdin's projections of the states", "program": "our DFT code", "known_error": "In our tests on 61 crystals, our DFT code and VASP agreed within 0.05 eV on a centre and 1 point on a share nine times in ten, but another choice of orbitals often changes a share by 10 to 60% of itself, and typically moves a centre by 0.1 eV, or by 0.3 for an early metal's d and 0.7 for a metal's p."}, "notes": ["Our DFT code projects the states on free atoms' orbitals, made orthogonal by Löwdin's method, and our own script averages over energy, so counts and shares are approximate.", "A shell's centre is the mean energy of the middle 80% of its filled states, over all its element's atoms, and its marks are the means around their 10% and 90% points. Its count includes its share of the bonds, so a formally empty shell has one too.", "Energies are from the valence-band top, and states are counted down to −17 eV. A shell may have gaps between its marks, so its centre is a mean and needn't be a level. Weight in a distant band can pull a mark far out, and the centre too.", "The shares of the highest filled and the lowest empty state are means over any states that are degenerate with them. Those within 0.3 eV can differ, since a flatter band nearby can outweigh that state.", "The rest of the states lies in shells that aren't named, such as most elements' outer s, or in no orbital, as between the atoms. Most metals' empty p shells aren't projected on, so their neighbours' counts and shares take in part of that weight.", "The empty d shell of Cs isn't projected on, so the other atoms' shares take in part of that weight.", "These states are calculated without spin–orbit coupling, which would split Br 4p, Cs 5p and Sb 5p.", "The remaining notes are on the crystal's structure and ground state.", "The gap of a halide in r²SCAN+rVV10 is typically 25 to 35% too narrow, by our tests."], "values": {"filled_shells": {"Cs 5p": {"electrons_per_atom": 6.0, "centre_eV": -7.73, "lower_mark_eV": -7.8, "upper_mark_eV": -7.7}, "Sb 5s": {"electrons_per_atom": 1.9, "centre_eV": -7.85, "lower_mark_eV": -12.5, "upper_mark_eV": -0.7}, "Sb 5p": {"electrons_per_atom": 2.1, "centre_eV": null, "lower_mark_eV": null, "upper_mark_eV": -2.7}, "Br 4p": {"electrons_per_atom": 5.4, "centre_eV": -2.39, "lower_mark_eV": -4.2, "upper_mark_eV": -1.4}, "Cl 3p": {"electrons_per_atom": 5.6, "centre_eV": -2.87, "lower_mark_eV": -4.8, "upper_mark_eV": -1.8}}, "shares_within_0.3_eV_of_the_valence_band_top_percent": {"Br 4p": 48, "Sb 5s": 25, "Cl 3p": 24, "Sb 5p": 2, "the rest": 1}, "shares_within_0.3_eV_of_the_conduction_band_bottom_percent": {"Sb 5p": 64, "Br 4p": 23, "Cl 3p": 1, "Sb 5s": 1, "the rest": 11}, "shares_of_the_highest_filled_state_percent": {"Br 4p": 50, "Sb 5s": 26, "Cl 3p": 22, "the rest": 1}, "shares_of_the_lowest_empty_state_percent": {"Sb 5p": 64, "Br 4p": 22, "Sb 5s": 2, "the rest": 12}}, "structure": {"cell": {"a": 7.717, "c": 9.439}, "sites": [["Cs", "1a", 0, 0, 0], ["Cs", "2d", "1/3", "2/3", 0.3235], ["Sb", "2d", "1/3", "2/3", 0.8195], ["Br", "6i", 0.1668, 0.8332, 0.6648], ["Cl", "3e", 0.5, 0, 0]], "relaxed_in": "r²SCAN+rVV10", "starting_structure": "a calculated one, made by putting other elements into a structure from the Materials Project or the Crystallography Open Database and relaxing it with the learned potential PET-OMat"}, "ground_state": {"method": "r²SCAN+rVV10", "program": "our DFT code", "energy_above_hull_meV_per_atom": 0, "magnetic_order": "none"}, "notes_on_the_results": {"notes": ["Part of Sb 5p lies far down, among the s bands, which pull its lower mark down to −14.6 eV, and can pull its centre too, which comes out at −5.28 eV, so neither is given as a value.", "The highest energy at which Cs 5p holds most of the states is −7.65 eV, and the next band begins 2.60 eV above that.", "The remaining notes are on the crystal's structure and ground state.", "The crystal's relaxation began in space group P321 with 14 atoms in the primitive cell, and ended within 0.03 Å of the higher symmetry of space group P-3m1."]}, "run_times": {"this_property": ["Our DFT code, r²SCAN+rVV10 single point with density of states (14 atoms, 48 k-points, 486-point k-mesh for the density of states): 82 s on 16 vCPUs (Intel Xeon)."]}}